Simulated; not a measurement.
{"formula": "Mn2OF2", "space_group": "P1", "property": "refractive index and optical absorption", "method": {"name": "r²SCAN+U by independent particles, moved to HSE06's gap, without excitons, local fields, phonons or spin–orbit coupling", "program": "dft", "known_error": "We have no test on magnets, and in our tests on 54 other crystals with direct gaps over 1.2 eV, it missed the refractive index measured below the gap by 3% on average."}, "notes": ["In a magnet one shift for all transitions is crude, and those within an ion's own shell, which colour many such crystals, are missing.", "The onsets share the error of HSE06's gap. We have no test on such magnets, and in our tests on 44 magnetic insulators of 3d metals HSE06 missed the measured gap by 0.7 eV on average.", "The remaining notes are on the crystal's structure and ground state.", "In our tests on five chlorides and bromides, the gap in r²SCAN with a U was up to 1.5 eV too narrow. We have tested no fluoride, whose gap may be several eV too narrow.", "r²SCAN+U can choose the wrong magnetic order, or give one to a crystal that really has none."], "values": {"refractive_index_at_long_wavelengths": 1.7, "electronic_permittivity": 2.89, "refractive_index_at_589_nm": 1.73, "birefringence_at_long_wavelengths": 0.009, "birefringence_at_589_nm": 0.01, "abbe_number": 30, "onset_of_direct_absorption_at_1_per_μm_eV": 3.55, "onset_above_band_gap_eV": 0.83, "onset_of_direct_absorption_at_10_per_μm_eV": 5.46, "direct_absorption_at_589_nm_per_μm": 0, "efficiency_of_an_ideal_solar_cell_0.5_μm_thick_by_direct_absorption_percent": 1.6}, "structure": {"cell": {"a": 8.673, "b": 8.735, "c": 8.762, "alpha": 109.5, "beta": 109.48, "gamma": 109.15}, "sites": [["Mn", "1a", 0, 0, 0], ["Mn", "1a", 0, 0.247, 0.7869], ["Mn", "1a", 0.0027, 0.7388, 0.2729], ["Mn", "1a", 0.0509, 0.4842, 0.5818], ["Mn", "1a", 0.2383, 0.7013, 0.0044], ["Mn", "1a", 0.2419, 0.4094, 0.2236], ["Mn", "1a", 0.298, 0.9558, 0.7707], ["Mn", "1a", 0.3095, 0.2619, 0.5198], ["Mn", "1a", 0.4706, 0.9525, 0.4599], ["Mn", "1a", 0.4816, 0.183, 0.2309], ["Mn", "1a", 0.5035, 0.7036, 0.7775], ["Mn", "1a", 0.5546, 0.4703, 0.0349], ["Mn", "1a", 0.7404, 0.1975, 0.0222], ["Mn", "1a", 0.7425, 0.9793, 0.2888], ["Mn", "1a", 0.7655, 0.5045, 0.7936], ["Mn", "1a", 0.7942, 0.7525, 0.5042], ["O", "1a", 0.248, 0.1767, 0.2475], ["O", "1a", 0.2924, 0.7376, 0.8055], ["O", "1a", 0.476, 0.9378, 0.2251], ["O", "1a", 0.5003, 0.2052, 0.0059], ["O", "1a", 0.5157, 0.4773, 0.7889], ["O", "1a", 0.766, 0.7469, 0.2582], ["O", "1a", 0.9701, 0.2237, -0.0007], ["O", "1a", 0.9789, 0.4685, 0.7772], ["F", "1a", -0.0049, 0.6647, 0.485], ["F", "1a", 0.0202, 0.7822, 0.0515], ["F", "1a", 0.0534, 0.2031, 0.5404], ["F", "1a", 0.0643, 0.9917, 0.7656], ["F", "1a", 0.2298, 0.6741, 0.2802], ["F", "1a", 0.2501, 0.9935, 0.5177], ["F", "1a", 0.2559, 0.4911, 0.4866], ["F", "1a", 0.2986, 0.4649, 0.0116], ["F", "1a", 0.5294, 0.941, 0.7109], ["F", "1a", 0.5448, 0.4968, 0.3404], ["F", "1a", 0.5735, 0.2408, 0.5403], ["F", "1a", 0.7479, 0.9431, 0.037], ["F", "1a", 0.7505, 0.9917, 0.5587], ["F", "1a", 0.7584, 0.7343, 0.7299], ["F", "1a", 0.8052, 0.261, 0.3157], ["F", "1a", 0.8191, 0.4648, 0.0391]], "relaxed_in": "r²SCAN+U (U = 1.7 eV on Mn)", "starting_structure": "a calculated one from the Materials Project"}, "ground_state": {"method": "r²SCAN+U", "program": "dft", "energy_above_hull_meV_per_atom": 50, "magnetic_order": "ferrimagnetic"}, "notes_on_the_results": {"notes": ["Every transition is moved up by 1.01 eV, which makes the least direct gap 2.78 eV, as in HSE06. The band gap in HSE06 is 2.73 eV, and without a phonon or the flip of a spin nothing is absorbed between the two.", "The transition across r²SCAN+U's least direct gap, at Γ, is forbidden or nearly so: its Kane energy 2|p|²/m is under 0.01 eV. No transition at that point up to 3.0 eV higher has a mean Kane energy of 1 eV.", "Direct absorption that is under 1 per μm, but can still matter in a thick piece, begins at the least direct gap of 2.78 eV.", "Some polarisation reaches 1 per μm at 3.40 eV, and at 3.71 eV all of them do, a spread of 0.31 eV. The first polarisation lies at 43° from b and the last at 19° from a, 71° apart.", "Sunlight (AM1.5G) offers 3.7 mA/cm² above the band gap of 2.73 eV, of which a film 500 nm thick on a mirror, with no reflection at its front, absorbs 0.7 by direct transitions. With only the radiative loss of a perfect absorber with that gap, a film's efficiency would be 1.6%.", "The remaining notes are on the crystal's structure and ground state.", "Its opposed Mn moments are equal, as in an antiferromagnet, and it counts as ferrimagnetic only because no symmetry relates their sites."]}, "run_times": {"this_property": ["HSE06 single point with band energies (40 atoms, 18 k-points, bands at 7 k-points, spin-polarised): 3.2 min on 32 vCPUs (Intel Xeon).", "r²SCAN+U single point with independent-particle optics, 2 runs (40 atoms, 120 k-points, spin-polarised): 16 min (1 k-point for the optics, 136 empty bands) and 1.9 h (193 empty bands, k·p interpolation between the k-points) on 16 vCPUs (Intel Xeon).", "Together these used 36 vCPU-hours."]}}